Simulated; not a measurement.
{"formula": "Au4Zn3", "space_group": "Im-3m", "property": "optical response and colour of a metal", "method": {"name": "r²SCAN", "program": "dft", "known_error": "In our tests on 21 metals, its reflectance near 633 nm missed the measured one by 4 percentage points in the median, but by 19 to 28 in copper, TiN and AuAl₂, and in an earlier test by 38 in VN."}, "notes": ["The spectrum is that of independent particles, without local fields or spin–orbit coupling. The free electrons' damping isn't calculated, but taken as 0.1 eV. The transitions between bands are smeared by 0.1 eV, and their lifetimes, which would smooth peaks and dips, are left out.", "A reflectance is a flat surface's at normal incidence, and the colour is that of its mirror reflection in daylight. They and ε are means over polarisations. The film is free-standing and has that mean ε, and the sunlight is AM1.5G. The sphere is far smaller than the wavelength, and a value for a range is a mean over photon energy.", "r²SCAN puts the filled d bands of Au too high, so any transitions from them begin too low, in a true metal by some tenths of an eV.", "The lowest plasmon is taken as the first energy at which ε₁ rises through zero with an ε₂ under 2, or under 5 if that zero is sharp."], "caution": "The crystal's structure or ground state is in some doubt; see the notes after the results.", "structure": {"cell": {"a": 6.191}, "sites": [["Au", "8c", 0.25, 0.25, 0.25], ["Zn", "6b", 0, 0.5, 0.5]], "relaxed_in": "r²SCAN", "starting_structure": "a calculated one from the Open Quantum Materials Database"}, "values": {"unscreened_plasma_energy_of_free_electrons_eV": 8.37, "lowest_plasmon_eV": null, "interband_onset_eV": null, "reflectance_percent": {"450 nm": 79, "550 nm": 87, "633 nm": 87, "650 nm": 86}, "permittivity_at_633_nm": {"ε1": -24, "ε2": 9.3}, "interband_ε2": {"0.5 eV": 70, "0.75 eV": 61, "1 eV": 43, "1.25 eV": 19, "1.5 eV": 11, "2 eV": 7.6, "3 eV": 3.5, "5 eV": 3.7}, "plasmonic_quality_−ε1/ε2_at_633_nm": 2.5, "colour_CIELAB": {"L*": 95, "a*": -3, "b*": 6, "C*": 6}, "sunlight_absorbed_by_an_opaque_piece_percent": 14, "daylight_through_a_10_nm_film_percent": 34, "absorption_of_a_small_sphere_in_water_um2_per_um3": {"400 to 700 nm": 21, "700 to 1350 nm": 1.2}, "mean_interband_ε2_from_800_to_2500_nm": 40}, "ground_state": {"method": "r²SCAN", "program": "dft", "energy_above_hull_meV_per_atom": 36, "magnetic_order": "none"}, "notes_on_the_results": {"notes": ["The mean ε₁ first rises through zero at 6.85 eV, but with an ε₂ of 3.0 that is too damped to count as a plasmon. With such a loss a zero counts only if its width is under a fifth of its energy, and this one's width is 5.70 eV. The mean ε has no plasmon up to 22 eV.", "Up to 8 eV, the mean ε₂ of the transitions between bands has a local peak of 5.8 at 3.5 eV. It is already over 1 at 0.3 eV, the lowest energy that is looked at, so no onset is given.", "Between 0.5 and 5 eV, a small sphere of it in water absorbs with its most prominent peak at 3.11 eV, where its cross-section for each volume is 77 μm² per μm³ and ε is −4.3 + 4.2i. By 5 eV that cross-section has risen further, to 101. The sphere's plasmon needs ε₁ near −3.5 and a small ε₂.", "The remaining notes are on the crystal's structure and ground state.", "Another structure of this formula, one from Alexandria in space group R-3, lies 21 meV per atom below the crystal."]}, "run_times": {"this_property": ["r²SCAN single point with independent-particle optics (7 atoms, 8×8×8 k-mesh, 93 bands, k·p interpolation between the k-points): 45 s on 4 vCPUs (AMD EPYC)."]}}